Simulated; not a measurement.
{"formula": "C13SbN2H11Br2", "space_group": "Cm", "property": "Mössbauer parameters", "of": {"nucleus": "121Sb"}, "method": {"name": "r²SCAN+rVV10", "program": "dft", "known_error": "In our tests its isomer shifts missed 16 measured ones by 0.5 mm/s on average, and its quadrupole couplings missed 83 measured ones of various elements, three of them Sb's, by 10% in the median."}, "notes": ["The parameters are for atoms at rest. Velocities are for the γ ray of 37.13 keV. The coupling is eQVzz, for the ground level's tabulated quadrupole moment Q of −543 mb (Stone, IAEA, INDC(NDS)-0833, 2021).", "The isomer shift is against InSb, from the density at the nucleus by a straight line that is fitted to the measured shifts of 16 sites. In our tests that line put InSb itself at +0.47 mm/s, and not at zero. How well it ranks similar crystals hasn't been tested.", "Spin–orbit coupling is left out, which can move the gradients at and beside Sb. In our tests it moved some heavy elements' by next to nothing, and Bi's in Bi₂Se₃ by over half.", "The remaining notes are on the crystal's structure and ground state.", "In a crystal of molecules, the gap in r²SCAN+rVV10 was typically 35 to 45% narrower than by G₀W₀ in our tests."], "structure": {"cell": {"a": 7.69, "b": 16.562, "c": 5.508, "beta": 98.53}, "sites": [["N", "4b", 0, 0.0825, 0], ["H", "2a", 0.4899, 0, 0.9885], ["H", "4b", 0.0667, 0.1909, 0.858], ["H", "4b", 0.1468, 0.4253, 0.5983], ["H", "4b", 0.2328, 0.2961, 0.4175], ["H", "4b", 0.3589, 0.054, 0.176], ["H", "4b", 0.3944, 0.2266, 0.1164], ["C", "2a", 0.3673, 0, 0.0655], ["C", "4b", 0.2205, 0.459, 0.4788], ["C", "4b", 0.3063, 0.3303, 0.2989], ["C", "4b", 0.3105, 0.4149, 0.3133], ["C", "4b", 0.3961, 0.2917, 0.1344], ["C", "4b", 0.4088, 0.4569, 0.1558], ["C", "4b", 0.4925, 0.3374, 0.9878], ["Sb", "2a", 0.1609, 0, 0.7597], ["Br", "4b", 0.3246, 0.1426, 0.6194]], "relaxed_in": "r²SCAN+rVV10", "starting_structure": "a measured one from the Crystallography Open Database"}, "values": {"sites": {"Sb": {"isomer_shift_mm_per_s": -5.41, "quadrupole_coupling_mm_per_s": 30.8, "Vzz_1e21_V_per_m2": -70.3, "asymmetry": 0.06, "Vzz_axis": "towards a neighbouring C"}}}, "ground_state": {"method": "r²SCAN+rVV10", "program": "dft", "energy_above_hull_meV_per_atom": 202, "magnetic_order": "none"}, "notes_on_the_results": {"notes": ["By Löwdin's projections, Sb's valence shell holds 1.78 s and 2.26 p electrons, of which the p orbital along the axis of Vzz holds 1.04 electrons, and the two across it 0.61 each on average. These counts move charge from anions to cations, so they compare only between sites with like neighbours, and to about 0.03 electron. In our tests such counts followed large changes of a gradient, but not always those of about 10%. In a few test crystals an s electron was worth about −19 mm/s of shift, and a p electron +1."]}, "run_times": {"this_property": ["r²SCAN+rVV10 single point with electric field gradients (29 atoms, 120 k-points): 20 s on 16 vCPUs (Intel Xeon).", "r²SCAN+rVV10 single point (29 atoms, 120 k-points): 13 s on 16 vCPUs (AMD EPYC).", "Together these used 8.8 vCPU-minutes."]}}